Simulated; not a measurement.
{"series": "Responses to fields and strains: Fluorite oxides with 2 uncompensated anion vacancies, in a cell of 32 formula units, as a (001) film at +2% strain", "what_changes": "the host", "about": "These values are gathered from the members' own records, and the series may have further members that aren't given here. A pair of members is compared in the methods that have both. The methods disagree on it if two put it in opposite orders, each by more than any stated margin, and it's otherwise too close to tell if one is within that margin. Signs are counted likewise. A percentage is null where the mean size is within the margin. Agreement between methods doesn't show that they're right.", "quantities": [{"quantity": "the polar phase's static permittivity normal to the film", "methods_and_checks": ["DFT, for one domain at 0 K, from structures that the learned potential PET-MAD proposed. Each functional has its own relaxations. Against measurements, the static permittivity of stress-free cells in r²SCAN+rVV10 had errors of −31 to +145% (8 values) in HfO2 and its alloys and −11 to +27% (6 values) in ZrO2 and its alloys."], "members": [{"member": "Hf0.5Zr0.5O2", "r²SCAN+rVV10": 25.4, "r²SCAN": 26.5, "PBEsol": 26.2, "LDA": 24.2}, {"member": "HfO2", "r²SCAN+rVV10": 23.1, "r²SCAN": 24.2, "PBEsol": 24.1, "LDA": 22.4}, {"member": "ZrO2", "r²SCAN+rVV10": 28.3, "r²SCAN": 29.5, "PBEsol": 28.9, "LDA": 26.6}], "agreement": {"margin": 0.3, "all methods": {"on_each_member's_sign": {"agree": 3, "disagree": 0}, "on_each_pair's_order": {"agree": 3, "disagree": 0}}, "r²SCAN against r²SCAN+rVV10": {"on_each_member's_sign": {"agree": 3, "disagree": 0}, "on_each_pair's_order": {"agree": 3, "disagree": 0}, "mean_difference": 1.13, "mean_absolute_difference_as_percent_of_the_mean_size": 4.4, "mean_absolute_difference_in_changes_between_members_as_percent_of_their_mean_size": 1.9}, "PBEsol against r²SCAN+rVV10": {"on_each_member's_sign": {"agree": 3, "disagree": 0}, "on_each_pair's_order": {"agree": 3, "disagree": 0}, "mean_difference": 0.8, "mean_absolute_difference_as_percent_of_the_mean_size": 3.1, "mean_absolute_difference_in_changes_between_members_as_percent_of_their_mean_size": 7.7}, "LDA against r²SCAN+rVV10": {"on_each_member's_sign": {"agree": 3, "disagree": 0}, "on_each_pair's_order": {"agree": 3, "disagree": 0}, "mean_difference": -1.2, "mean_absolute_difference_as_percent_of_the_mean_size": 4.7, "mean_absolute_difference_in_changes_between_members_as_percent_of_their_mean_size": 19.2}}}, {"quantity": "the polar phase's e33, in C/m²", "methods_and_checks": ["DFT, for one domain at 0 K, from structures that the learned potential PET-MAD proposed. Each functional has its own relaxations. Signs are for an axis along the polarisation, as counted from the fluorite structure. This quantity wasn't checked against measurements in HfO2 or ZrO2."], "members": [{"member": "Hf0.5Zr0.5O2", "r²SCAN+rVV10": -2.45, "r²SCAN": -2.35, "PBEsol": -2.36, "LDA": -2.52}, {"member": "HfO2", "r²SCAN+rVV10": -2.23, "r²SCAN": -2.14, "PBEsol": -2.17, "LDA": -2.3}, {"member": "ZrO2", "r²SCAN+rVV10": -2.62, "r²SCAN": -2.46, "PBEsol": -2.51, "LDA": -2.73}], "agreement": {"margin": 0.015, "all methods": {"on_each_member's_sign": {"agree": 3, "disagree": 0}, "on_each_pair's_order": {"agree": 3, "disagree": 0}}, "r²SCAN against r²SCAN+rVV10": {"on_each_member's_sign": {"agree": 3, "disagree": 0}, "on_each_pair's_order": {"agree": 3, "disagree": 0}, "mean_difference": 0.117, "mean_absolute_difference_as_percent_of_the_mean_size": 4.8, "mean_absolute_difference_in_changes_between_members_as_percent_of_their_mean_size": 17.9}, "PBEsol against r²SCAN+rVV10": {"on_each_member's_sign": {"agree": 3, "disagree": 0}, "on_each_pair's_order": {"agree": 3, "disagree": 0}, "mean_difference": 0.0867, "mean_absolute_difference_as_percent_of_the_mean_size": 3.6, "mean_absolute_difference_in_changes_between_members_as_percent_of_their_mean_size": 12.8}, "LDA against r²SCAN+rVV10": {"on_each_member's_sign": {"agree": 3, "disagree": 0}, "on_each_pair's_order": {"agree": 3, "disagree": 0}, "mean_difference": -0.0833, "mean_absolute_difference_as_percent_of_the_mean_size": 3.4, "mean_absolute_difference_in_changes_between_members_as_percent_of_their_mean_size": 10.3}}}, {"quantity": "the polar phase's d33 with its plane clamped, in pm/V", "methods_and_checks": ["DFT, for one domain at 0 K, from structures that the learned potential PET-MAD proposed. Each functional has its own relaxations. Signs are for an axis along the polarisation, as counted from the fluorite structure. This quantity wasn't checked against measurements in HfO2 or ZrO2."], "members": [{"member": "Hf0.5Zr0.5O2", "r²SCAN+rVV10": -7.77, "r²SCAN": -7.27, "PBEsol": -7.82, "LDA": -8.34}, {"member": "HfO2", "r²SCAN+rVV10": -6.61, "r²SCAN": -6.29, "PBEsol": -6.76, "LDA": -7.07}, {"member": "ZrO2", "r²SCAN+rVV10": -8.72, "r²SCAN": -7.93, "PBEsol": -8.66, "LDA": -9.54}], "agreement": {"margin": 0.05, "all methods": {"on_each_member's_sign": {"agree": 3, "disagree": 0}, "on_each_pair's_order": {"agree": 3, "disagree": 0}}, "r²SCAN against r²SCAN+rVV10": {"on_each_member's_sign": {"agree": 3, "disagree": 0}, "on_each_pair's_order": {"agree": 3, "disagree": 0}, "mean_difference": 0.537, "mean_absolute_difference_as_percent_of_the_mean_size": 7.0, "mean_absolute_difference_in_changes_between_members_as_percent_of_their_mean_size": 22.3}, "PBEsol against r²SCAN+rVV10": {"on_each_member's_sign": {"agree": 3, "disagree": 0}, "on_each_pair's_order": {"agree": 3, "disagree": 0}, "mean_difference": -0.0467, "mean_absolute_difference_as_percent_of_the_mean_size": 1.1, "mean_absolute_difference_in_changes_between_members_as_percent_of_their_mean_size": 10.0}, "LDA against r²SCAN+rVV10": {"on_each_member's_sign": {"agree": 3, "disagree": 0}, "on_each_pair's_order": {"agree": 3, "disagree": 0}, "mean_difference": -0.617, "mean_absolute_difference_as_percent_of_the_mean_size": 8.0, "mean_absolute_difference_in_changes_between_members_as_percent_of_their_mean_size": 17.1}}}, {"quantity": "the monoclinic phase's static permittivity normal to the film, with its long axis (when stress-free) in the film's plane and its twofold axis in the film's plane", "methods_and_checks": ["DFT, for one domain at 0 K, from structures that the learned potential PET-MAD proposed. Each functional has its own relaxations. Against measurements, the static permittivity of stress-free cells in r²SCAN+rVV10 had errors of −31 to +145% (8 values) in HfO2 and its alloys and −11 to +27% (6 values) in ZrO2 and its alloys."], "members": [{"member": "Hf0.5Zr0.5O2", "r²SCAN+rVV10": 21.4, "r²SCAN": 21.8, "PBEsol": 22.8, "LDA": 21.9}, {"member": "HfO2", "r²SCAN+rVV10": 20.0, "r²SCAN": 20.4, "PBEsol": 21.3, "LDA": 20.6}, {"member": "ZrO2", "note": "Its own record lists a doubt. In LDA the monoclinic phase's gap is under 0.6 eV, where a functional's error in the gap can weigh heavily on the responses.", "r²SCAN+rVV10": 22.6, "r²SCAN": 23.0, "PBEsol": 24.0, "LDA": 22.9}], "agreement": {"margin": 0.2, "all methods": {"on_each_member's_sign": {"agree": 3, "disagree": 0}, "on_each_pair's_order": {"agree": 3, "disagree": 0}}, "r²SCAN against r²SCAN+rVV10": {"on_each_member's_sign": {"agree": 3, "disagree": 0}, "on_each_pair's_order": {"agree": 3, "disagree": 0}, "mean_difference": 0.4, "mean_absolute_difference_as_percent_of_the_mean_size": 1.9, "mean_absolute_difference_in_changes_between_members_as_percent_of_their_mean_size": 0.0}, "PBEsol against r²SCAN+rVV10": {"on_each_member's_sign": {"agree": 3, "disagree": 0}, "on_each_pair's_order": {"agree": 3, "disagree": 0}, "mean_difference": 1.37, "mean_absolute_difference_as_percent_of_the_mean_size": 6.4, "mean_absolute_difference_in_changes_between_members_as_percent_of_their_mean_size": 3.8}, "LDA against r²SCAN+rVV10": {"on_each_member's_sign": {"agree": 3, "disagree": 0}, "on_each_pair's_order": {"agree": 3, "disagree": 0}, "mean_difference": 0.467, "mean_absolute_difference_as_percent_of_the_mean_size": 2.2, "mean_absolute_difference_in_changes_between_members_as_percent_of_their_mean_size": 11.5}}}]}